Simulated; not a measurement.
{"formula": "CaB2O(OH)6·2H2O", "space_group": "P-1", "property": "band gap under pressure", "method": {"name": "r²SCAN+rVV10, from cells of slightly less and more volume with the shape and atoms relaxed, at 0 K", "program": "dft", "known_error": "In our tests of r²SCAN on nine mostly stiff crystals without moments, the gap's dE/d ln V was on average 1.0 eV from the measured one and its dE/dP 7 meV per GPa, though a soft crystal's error per GPa can be many times that."}, "notes": ["Its molecules, chains or layers are only weakly bound to one another, so the modulus, and any slope per GPa, is rough.", "The remaining notes are on the crystal's structure and ground state.", "The gap in r²SCAN+rVV10 is typically 20 to 30% too narrow, by our tests."], "values": {"gap_slope_with_pressure_meV_per_GPa": 103, "gap_slope_with_log_volume_eV": -5.14, "least_direct_gap_slope_with_log_volume_eV": -5.29, "hydrostatic_bulk_modulus_GPa": 50.0}, "structure": {"cell": {"a": 6.451, "b": 7.709, "c": 8, "alpha": 68.81, "beta": 68.27, "gamma": 74.08}, "sites": [["Ca", "2i", 0.0952, 0.501, 0.2366], ["H", "2i", 0.0873, 0.1766, 0.6062], ["H", "2i", 0.1525, 0.7513, 0.4205], ["H", "2i", 0.2106, 0.1952, 0.0451], ["H", "2i", 0.1781, 0.8999, 0.0422], ["H", "2i", 0.2625, 0.9954, 0.2731], ["H", "2i", 0.3063, 0.934, 0.4763], ["H", "2i", 0.3805, 0.982, 0.6937], ["H", "2i", 0.4078, 0.2663, 0.7043], ["H", "2i", 0.3975, 0.4197, 0.4464], ["H", "2i", 0.5083, 0.3243, 0.9939], ["B", "2i", 0.1244, 0.8219, 0.8435], ["B", "2i", 0.3499, 0.4991, 0.7926], ["O", "2i", 0.0138, 0.7068, 0.4422], ["O", "2i", 0.1186, 0.0944, 0.1175], ["O", "2i", 0.1522, 0.6461, 0.8058], ["O", "2i", 0.2061, 0.784, 0.006], ["O", "2i", 0.2412, 0.9692, 0.6814], ["O", "2i", 0.3016, 0.3845, 0.6995], ["O", "2i", 0.3557, 0.3832, 0.9857], ["O", "2i", 0.3619, 0.9123, 0.3503], ["O", "2i", 0.4319, 0.4363, 0.3124]], "relaxed_in": "r²SCAN+rVV10", "starting_structure": "a measured one from the Crystallography Open Database"}, "ground_state": {"method": "r²SCAN+rVV10", "program": "dft", "energy_above_hull_meV_per_atom": 0, "band_gap_eV": 5.89, "magnetic_order": "none"}, "notes_on_the_results": {"notes": ["With 2% less and more volume (steps of 0.02 in ln V), and the shape and atoms relaxed, the pressure changes by +1.06 and −0.94 GPa, which is a bulk modulus of 50.0 GPa. Each 1% of volume changes a by 0.26%, b by 0.37% and c by 0.33%, and the angles too.", "The r²SCAN+rVV10 gap changes by +104 meV when squeezed and by −102 meV when stretched, so dE/d ln V is −5.14 eV and dE/dP is 102.9 meV per GPa.", "The least direct gap changes by +107 meV when squeezed and by −105 meV when stretched, so its dE/d ln V is −5.29 eV and its dE/dP is 105.8 meV per GPa."]}, "run_times": {"this_property": ["r²SCAN+rVV10 relaxation in a fixed cell, 9 runs (44 atoms, 120 k-points): from 22 s (1 step) to 56 s (6 steps) on 16 vCPUs (AMD EPYC), summing to 6.1 min.", "r²SCAN+rVV10 single point with band energies, 3 runs (44 atoms, 36 k-points, bands at 37 k-points): 10 to 13 s each on 16 vCPUs (AMD EPYC), summing to 35 s.", "Together these used 1.8 vCPU-hours."]}}